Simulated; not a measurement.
{"title": "F₂ breaking the C–Si dimer bond of (*Si)₂(*SiH)CH, on Si(100)-(2×1), with one H on each dimer atom", "sort": "cleavage of a dimer bond", "process": "chemical etching, by neutral molecules or atoms in a vacuum, with no ions, light or solvent", "equation": "(*Si)₂(*SiH)CH + F₂(g) → (*Si)₂CHF + *SiHF", "notation": "A star marks an atom that is bound to the rest of the solid, a dot a dangling bond, and (g) one molecule or atom in the gas.", "surface": "Si(100)-(2×1), with one H on each dimer atom. C took the place of the reacting Si atom.", "molecules": ["F₂, fluorine"], "series": [{"series": "A molecule breaks one of a surface atom's bonds (the proton's relay: none; the surface: Si(100)-(2×1), with one H on each dimer atom; the site: 1; the bond: to *SiH (a dimer bond); the atom's end groups: H; the atom's bonds to the solid: 3; the reacting element: C)", "what_changes": "the etchant", "here": "F₂"}, {"series": "A molecule breaks one of a surface atom's bonds (the etchant: F₂; the proton's relay: none; the surface: Si(100)-(2×1), with one H on each dimer atom; the site: 1; the atom's end groups: H; the atom's bonds to the solid: 3; the reacting element: C; the kind of bond: one to the solid)", "what_changes": "the bond", "here": "to *SiH (a dimer bond)"}, {"series": "A molecule breaks one of a surface atom's bonds (the etchant: F₂; the proton's relay: none; the surface: Si(100)-(2×1), with one H on each dimer atom; the site: 1; the bond: to *SiH (a dimer bond); the atom's end groups: H; the atom's bonds to the solid: 3)", "what_changes": "the reacting element", "here": "C"}], "method": {"slab": "The slab was cut from the bulk crystal, with 7 atomic layers and an H-capped back. The lowest 2 layers and their H are held. For this record DFT relaxed all but the 32 held atoms of the slab's 80 (Si₅₅CH₂₄), in a periodic cell of 10.87 by 10.87 Å at 90° (1.18 nm²) that is 22.5 Å high. The cell's sides and the held atoms' places were set beforehand, with our DFT code, another plane-wave PAW code.", "dft": "Plane-wave PAW DFT in VASP 6.6.1, with a cutoff of 500 eV, a 2×2 mesh of k-points shifted from Γ by 0.5 and 0.5 of a step, Gaussian smearing of 0.01 eV and a dipole correction. Each gas is one molecule in a box, at the same cutoff. The PAW datasets are VASP's C_GW_new, F_GW_new, H_GW and Si, whose projectors are applied in real space on slabs. Structures were converged on r²SCAN+rVV10's own forces, to 0.03 eV/Å unless a doubt says otherwise, by our optimiser, in which a learned potential only chooses the next point. Each energy is then a single point from a fresh start, with its total moment held at a whole number. Where a closed shell on a slab had orbitals that polarise easily, or a narrow gap, a start with opposed moments was tried too, and a triplet if that won, if the gap was narrow or, in r²SCAN+rVV10, if one atom had filled and empty levels close together. A molecule with a small gap was tried at other total moments. Other methods began from r²SCAN+rVV10's moments, and on a slab kept an open shell's total. The lowest state is given, and that search can miss a lower one. The values in HSE06-D3(BJ), rev-vdW-DF2 and RPBE are such single points on r²SCAN+rVV10's structures, and not those methods' own minima or saddles. RPBE has no dispersion term, so can put a state that dispersion binds, as it does a large adsorbed molecule, far too high. Short launches in RPBE start each run, seed its spins, and print the charges of r²SCAN+rVV10's orbitals, which they then hold still. Their energies and forces, of which VASP can warn, aren't used. HSE06's exact exchange is on VASP's coarser grid (PRECFOCK = Fast), which by an estimate puts about 1% of such cases off by 0.02 to 0.05 eV, or over 10% of a small value.", "search": "Paths were searched with the potential PET-MAD (PET-MAD-S 1.6, learned from r²SCAN without spin), with D3(BJ) added. From 1 choice of reacting atoms it relaxed 80 poses with the bonds half made, tried to climb from 6 of them to saddles, and drove the bonds from 26 other starts, and found 0 paths. A path, or another reaction altogether, may exist. Beside those counts, a second search from 24 new starts, with another learned potential, offered DFT no further path. Paths that begin after some other reaction were refused. That was so for 1 of the first search's tries, so another reaction may come first. Products with no other broken bond were also sought from every side of the bond. A further try sought open lines along which to lead the etchant to the bond, but none looked promising in PET-MAD, so DFT followed none.", "zero_point_terms": "They are harmonic, from the vibrations of 10 atoms at and around the reacting bonds, with all the others held. DFT's are from central differences of 0.03 Å, which soften the turning of an X–H, so that a free H₂'s or HF's reads up to about 200i cm⁻¹. "}, "known_errors": ["Where 17 saddles from the same search were set against experiments, mostly for small molecules on silicon and metals, r²SCAN+rVV10's energy from the gas was off by 0.38 eV on average (70% of their mean size), and too low in 16. Against seven measured activation energies of eliminations from silanes, halodisilanes and germanes in the gas, r²SCAN+rVV10 with zero-point terms was off by 0.18 eV on average (8%), and missed our mark on the changes between like reactions (0.28 eV off, or about 100% of their mean size). On those molecules ωB97M-V (7%) and CCSD(T) (5%) met our marks. The highest step of one atom's removal didn't predict the measured activation energies of eight whole etches of Si and SiO₂, and missed our mark. Three of those, all by halogens or their atoms, had a stage for which no path to a stable product was found, and the other five were off by 0.8 eV on average (about 80%). These checks, and any counts of repeated searches, are from calculations in our DFT code, another code. The quickest 26 of 28 steps that were searched afresh in both codes had the same sort of outcome, though in one a search found only a part of the path. Their r²SCAN+rVV10 barriers and other energies differed by a mean 0.018 eV (under 2%), and by at most 0.05 eV but for two reaction energies (0.13 and 0.28 eV), whose searches probably found different products. The other 2 weren't compared.", "In a random 44 steps with a whole barrier, a harder search from another seed moved that by a mean 0.04 eV (3%), and lowered no highest saddle by over 0.05 eV, but in two it found only a barrier 0.3 or 0.5 eV (5 or 48%) higher. Of eight with a partial or stray path, it lowered one by 1.05 eV (75% of those barriers' mean). Of 11 with no barrier, it gave a saddle in one. ", "Energies are electronic ones, extrapolated to no smearing, with no zero-point, thermal or entropy terms and no spin–orbit coupling. They hold for this slab and coverage, and the slab's size wasn't varied for this case."], "doubts": ["In this step both of the molecule's halves form new bonds. A step in which one atom is taken and the rest escapes as a radical wasn't searched, and may be easier.", "This is the flat monohydride, whereas a wafer that was last cleaned in HF is rougher and richer in H.", "Some of these results are doubtful; see the notes after them."], "reacting_bonds": {"mechanism_searched": "The reacting C atom gains F, and the Si atom from which it parts gains F.", "where_the_product's_search_began": "directly", "bonds_to_form": ["C49–F81", "Si52–F82"], "bonds_to_break": ["F81–F82", "C49–Si52"]}, "outcome": "No path for this step was found, so the barrier is unknown. The search ended thus: “The search with the potential found no path.” The product is the lowest that a separate search with the potential found, relaxed by DFT. That was the first search's, and a lower one was then found.", "values": [{"quantity": "barrier", "definition": "No path was found.", "eV": null}, {"quantity": "reaction energy", "definition": "The energy of the surface after the step less that of the reactants apart. It's negative where the step releases energy.", "eV": {"r²SCAN+rVV10": -6.34, "HSE06-D3(BJ)": -6.18, "rev-vdW-DF2": -6.02, "RPBE": -5.45}, "agreement": "The slab's 3 methods with dispersion agree on the sign, and span 0.32 eV, or 5% of r²SCAN+rVV10's value. RPBE, without dispersion, has the same sign as r²SCAN+rVV10.", "zero_point_term_to_add_eV": {"r²SCAN+rVV10": 0.09}}, {"quantity": "reaction energy to the lowest product found", "definition": "The same equation's energy, to the lowest product of a separate search over sites and conformers, which a learned potential proposed and DFT relaxed. No path to that product was calculated. This case's series take this value. Its route or site: directly. In it C49 is bonded to H73, F81, Si48 and Si41; Si52 is bonded to H76, F82, Si43 and Si44; F81 is bonded to C49; F82 is bonded to Si52.", "eV": {"r²SCAN+rVV10": -6.45, "HSE06-D3(BJ)": -6.33, "rev-vdW-DF2": -6.16, "RPBE": -5.65}, "agreement": "The slab's 3 methods with dispersion agree on the sign, and span 0.29 eV, or 4% of r²SCAN+rVV10's value. RPBE, without dispersion, has the same sign as r²SCAN+rVV10."}], "states": {"about": "All of these are r²SCAN+rVV10's, unless a key names another method. An atom's number is its place in the cell, and a bonded neighbour is any atom within about 1.3 times the sum of the covalent radii, which at a saddle can be a mere contact. Energies count from the surface before the step, with any arriving gas far away. Stiff vibrations are the harmonic ones above 1300 cm⁻¹, of the atoms around the reacting bonds alone. A slab's gap and edges are those of the whole thin slab at its k-points, surface states and underside included, so they aren't the material's own. Those points omit Γ, so they can overstate even the slab's gap, and serve only to compare states. Where a molecule has no bound empty level, its LUMO is a state of its box. The dipole is the whole cell's, and is positive where its positive end is on top. Bader's charges are left out where their basins were doubtful, and on a slab with covalent bonds between like atoms, where their signs can mislead. Hirshfeld's are on another scale, and are usually several times smaller. ", "in_order": [{"state": "the surface before the step", "is": "a minimum", "lengths_Å": {"C49–Si52": 1.98}, "stiff_vibrations_per_cm": [2155, 3013], "bonded_neighbours_Å": {"C49": "H73 1.10, Si48 1.96, Si41 1.96, Si52 1.98", "Si52": "H76 1.49, C49 1.98, Si44 2.38, Si43 2.38"}, "hirshfeld_charges_e": {"C49": -0.25, "Si52": 0.16}, "gap_eV": {"r²SCAN+rVV10": 1.64, "HSE06-D3(BJ)": 2.08}, "band_edges_from_the_vacuum_eV": {"r²SCAN+rVV10": {"highest_filled": -5.2, "lowest_empty": -3.56}, "HSE06-D3(BJ)": {"highest_filled": -5.45, "lowest_empty": -3.37}}, "dipole_e_Å": 0.09}, {"state": "the arriving gas", "is": "a molecule of F₂", "lengths_Å": {"F81–F82": 1.4}, "bonded_neighbours_Å": {"F81": "F82 1.40", "F82": "F81 1.40"}, "hirshfeld_charges_e": {"F81": 0.0, "F82": 0.0}, "homo_lumo_gap_eV": {"r²SCAN+rVV10": 4.66, "HSE06-D3(BJ)": 7.13}}, {"state": "the surface after the step", "is": "a minimum", "energy_eV": -6.34, "lengths_Å": {"C49–F81": 1.43, "Si52–F82": 1.63, "F81–F82": 4.43, "C49–Si52": 4.01}, "stiff_vibrations_per_cm": [2231, 2972], "bonded_neighbours_Å": {"C49": "H73 1.10, F81 1.43, Si48 1.97, Si41 1.97", "Si52": "H76 1.48, F82 1.63, Si43 2.35, Si44 2.35", "F81": "C49 1.43", "F82": "Si52 1.63"}, "hirshfeld_charges_e": {"C49": -0.09, "Si52": 0.23, "F81": -0.1, "F82": -0.18}, "gap_eV": {"r²SCAN+rVV10": 1.7, "HSE06-D3(BJ)": 2.15}, "band_edges_from_the_vacuum_eV": {"r²SCAN+rVV10": {"highest_filled": -5.38, "lowest_empty": -3.67}, "HSE06-D3(BJ)": {"highest_filled": -5.63, "lowest_empty": -3.49}}, "dipole_e_Å": -0.02}]}, "structures": {"about": "Positions in Å of the reacting groups and the atoms that hold them, with the vacuum along +z. The minima and saddles are r²SCAN+rVV10's. The slab is periodic in its plane, so two bonded atoms may be printed a cell apart.", "the surface before the step": "Si41 4.05 6.49 13.69; Si43 3.98 1.49 13.70; Si44 6.66 4.18 13.70; Si48 1.67 4.10 13.69; C49 3.25 4.91 14.53; Si52 4.64 3.52 14.76; H73 2.97 5.18 15.56; H76 4.81 3.35 16.23", "the surface after the step": "Si41 3.98 6.62 13.67; Si43 4.03 1.41 13.72; Si44 6.75 4.12 13.72; Si48 1.54 4.17 13.67; C49 2.74 5.42 14.61; Si52 5.55 2.60 15.06; H73 2.11 6.04 15.26; H76 5.06 3.10 16.36; F81 3.53 4.62 15.50; F82 6.66 1.49 15.49"}, "notes_on_the_results": {"doubts": ["The surface after the step has F82 on the far side of Si52 from the bond that parted. "]}, "run_times": ["r²SCAN+rVV10 relaxation in VASP, with the learned potential PET-MAD choosing the steps (80 atoms): 1,635 s on 16 vCPUs (AMD EPYC).", "r²SCAN+rVV10 single point in VASP, after a rough start in RPBE, 8 runs (80 to 82 atoms): 174 to 11,339 s each on 32 vCPUs (AMD EPYC, Intel Xeon).", "search for the step's paths with the learned potential PET-MAD and D3(BJ), 2 runs (82 atoms): 631 to 5,597 s each on 16 vCPUs (AMD EPYC).", "starts for a second search with the learned potential PET-MAD and D3(BJ), 2 runs (82 atoms): 294 to 318 s each on 8 vCPUs (AMD EPYC).", "searches for saddles and their ends with a learned potential, and not DFT, 2 runs (82 atoms): 128 to 180 s each on one shared H100.", "search for the lowest product with the learned potential PET-MAD and D3(BJ) (82 atoms): 218 s on 16 vCPUs (AMD EPYC).", "r²SCAN+rVV10 relaxation in VASP, with the learned potential PET-MAD choosing the steps, 5 runs (80 to 82 atoms): 206 to 383 s each on 32 vCPUs (AMD EPYC, Intel Xeon).", "r²SCAN+rVV10 relaxation of a molecule in VASP, with the learned potential PET-MAD choosing the steps (2 atoms): 123 s on 8 vCPUs (AMD EPYC).", "r²SCAN+rVV10 single point of a molecule in VASP, after a rough start in RPBE (2 atoms): 95 s on 8 vCPUs (AMD EPYC).", "rev-vdW-DF2 single point of a molecule in VASP, after a rough start in RPBE (2 atoms): 82 s on 8 vCPUs (AMD EPYC).", "RPBE single point of a molecule in VASP, after a rough start in RPBE (2 atoms): 48 s on 8 vCPUs (AMD EPYC).", "HSE06-D3(BJ) single point of a molecule in VASP, after a rough start in RPBE (2 atoms): 30 s on 8 vCPUs (AMD EPYC).", "rev-vdW-DF2 single point in VASP, after a rough start in RPBE, 5 runs (80 to 82 atoms): 212 to 351 s each on 16 vCPUs (AMD EPYC, Intel Xeon).", "RPBE single point in VASP, after a rough start in RPBE, 5 runs (80 to 82 atoms): 140 to 254 s each on 16 vCPUs (AMD EPYC).", "HSE06-D3(BJ) single point in VASP, after a rough start in RPBE, 5 runs (80 to 82 atoms): 446 to 1,129 s each on 32 vCPUs (AMD EPYC, Intel Xeon).", "r²SCAN+rVV10 force constants by finite differences in VASP, 4 runs (80 to 82 atoms): 2,975 to 3,889 s each on 32 vCPUs (AMD EPYC).", "r²SCAN+rVV10 force constants by finite differences in VASP (2 atoms): 323 s on 8 vCPUs (AMD EPYC).", "r²SCAN+rVV10 search for saddles and their ends in VASP, with the learned potential PET-MAD choosing the steps (82 atoms): 6,111 s on 32 vCPUs (AMD EPYC).", "search for open lines to the bond with the learned potential PET-MAD and D3(BJ) (82 atoms): 725 s on 16 vCPUs (AMD EPYC).", "search for an intact product with the learned potential PET-MAD and D3(BJ) (82 atoms): 467 s on 16 vCPUs (AMD EPYC)."]}